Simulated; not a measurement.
{"formula": "CuInZrTe2Se", "space_group": "Cmcm", "property": "relaxed structure and formation energy", "method": {"name": "r²SCAN+rVV10", "program": "dft"}, "notes": ["A learned potential took the relaxation's first steps, and DFT finished it. No distortion of lower symmetry was looked for, except any that an order of spins or orbitals brings, so the crystal may be unstable against one.", "The values with spin–orbit coupling rest on a further run, with no atom moved. All the others leave it out.", "The hull is built from a list of measured and predicted phases of these elements, in the same method. Most of those were relaxed by a learned potential and then loosely by DFT, which in a few left the potential's cell as it was.", "In our tests the cohesive energies of 22 transition metals missed by 0.4 eV per atom on average, and a compound carries its elements' errors in proportion.", "Our list of phases has no other structure of this formula, so none was compared.", "r²SCAN+rVV10 puts Cu's and Ag's filled d levels too high, so such a compound's gap is typically 0.6 to 1.1 eV too narrow, and can close."], "caution": "Some of these results are doubtful; see the notes after them.", "structure": {"cell": {"a": 3.981, "b": 14.814, "c": 10.257}, "sites": [["Cu", "4c", 0, 0.4701, 0.25], ["In", "4c", 0, 0.7334, 0.25], ["Zr", "4a", 0, 0, 0], ["Te", "8f", 0, 0.361, 0.0542], ["Se", "4c", 0, 0.0653, 0.25]], "relaxed_in": "r²SCAN+rVV10", "before_relaxation": {"source": "a calculated one from the Open Quantum Materials Database", "space_group": "Cmcm", "cell": {"a": 3.985, "b": 15.087, "c": 10.315}, "sites": [["Cu", "4c", 0, 0.4702, 0.25], ["In", "4c", 0, 0.7375, 0.25], ["Zr", "4a", 0, 0, 0], ["Te", "8f", 0, 0.3613, 0.0527], ["Se", "4c", 0, 0.0659, 0.25]]}}, "values": {"formation_energy_eV_per_atom": -0.742, "energy_above_hull_meV_per_atom": 61, "cohesive_energy_eV_per_atom": 4.15, "band_gap_eV": 0.0, "states_at_fermi_level_per_eV_per_atom": 0.009, "unenhanced_sommerfeld_coefficient_mJ_per_K2_per_mol_of_atoms": 0.02, "density_g_per_cm3": 6.63, "volume_Å3_per_atom": 25.21, "magnetic_order": "none", "formation_energy_with_spin_orbit_eV_per_atom": -0.735, "band_gap_with_spin_orbit_eV": 0.0, "states_at_fermi_level_with_spin_orbit_per_eV_per_atom": 0.013, "dimensions_of_bonding": 3, "is_polar": false, "nearest_neighbours_Å": {"Cu–Se": 2.44, "Cu–Te": 2.58, "Zr–Se": 2.74, "In–Se": 3.19}, "neighbours": {"Cu": "2 Se at 2.44 Å, 2 Te at 2.58 Å and 4 Zr at 3.28 Å [CuSe₂Te₂ tetrahedron, angles 102 to 111°]", "In": "2 Se at 3.19 Å and 6 Te (4 at 3.40 and 2 at 3.42 Å)", "Zr": "2 Se at 2.74 Å, 4 Te at 2.92 Å and 4 Cu at 3.28 Å [ZrSe₂Te₄ octahedron, angles 86 to 94°]", "Te": "1 Cu at 2.58 Å, 2 Zr at 2.92 Å and 3 In (2 at 3.40 and 1 at 3.42 Å)", "Se": "2 Cu at 2.44 Å (109° apart), 2 Zr at 2.74 Å and 2 In at 3.19 Å"}, "shortest_distances_of_other_pairs_Å": {"Cu–In": 3.9, "Cu–Cu": 3.98, "In–In": 3.98, "Zr–Zr": 3.98}, "lowest_mixture_of_other_formulas": [{"formula": "InTe", "space_group": "R3m", "share_of_atoms": 0.333, "formation_energy_eV_per_atom": -0.439, "structure_is_by_analogy": true}, {"formula": "ZrSe2", "space_group": "P-3m1", "share_of_atoms": 0.25, "formation_energy_eV_per_atom": -1.57, "structure_is_from": "the Materials Project"}, {"formula": "ZrTe2", "space_group": "P-3m1", "share_of_atoms": 0.25, "formation_energy_eV_per_atom": -1.057, "structure_is_from": "the Materials Project"}, {"formula": "Cu", "share_of_atoms": 0.167}], "energy_above_that_mixture_meV_per_atom": 61}, "notes_on_the_results": {"notes": ["The states at the Fermi level are averaged over about 0.1 eV. The mesh of k-points doesn't resolve so few, so they and the Sommerfeld coefficient are only rough.", "Through its 2 Te and 2 Se, Cu shares edges with 3 In and 4 Zr, and corners with 2 Cu (Cu–Se–Cu 109°) and 4 In. Through its 6 Te and 2 Se, In shares faces with 2 In, edges with 3 Cu, 4 In and 6 Zr, and corners with 4 Cu and 4 Zr. Through its 4 Te and 2 Se, Zr shares edges with 4 Cu, 6 In and 2 Zr, and corners with 4 In and 2 Zr (Zr–Se–Zr 139°).", "The formation energy is relative to fcc Cu, fcc In, ω-Zr (lower in r²SCAN+rVV10 than its usual form), trigonal Te and trigonal Se.", "No lower state came from starting with parallel spins.", "It has no gap, as the valence and conduction bands overlap, by at least 0.04 eV.", "With spin–orbit coupling any gap is at most 0.03 eV."], "on_the_method": {"known_error": "On compounds with a large volume per atom in our tests, it missed measured formation enthalpies by 0.06 eV per atom and volumes by 1.7% on average. Its competing phases and elements may have used any of our builds. Put on one zero, their energies agreed within 0.13 meV per atom in nine of ten, but about one magnetic run in fifty ended in another state."}}, "run_times": {"relaxation_and_ground_state": ["The learned potential PET-MAD, first guess at the structure, which DFT may not use (12 atoms): 17 s on 4 vCPUs (Intel Xeon).", "r²SCAN+rVV10 single point, 2 runs (12 atoms): 12 s (120 k-points, light settings) and 19 s (48 k-points, spin-polarised) on 4 vCPUs (AMD EPYC).", "r²SCAN+rVV10 single point, 2 runs (12 atoms, 120 k-points, spin-polarised, light settings): 9 s each on 16 vCPUs (AMD EPYC).", "r²SCAN+rVV10 relaxation, 3 runs (12 atoms): from 15 s (320 k-points, 2 steps) to 21 s (144 k-points, 6 steps) on 16 vCPUs (AMD EPYC), summing to 56 s.", "r²SCAN+rVV10 single point with band energies, 5 runs (12 atoms, 144 k-points): from 8 s (bands at 21 k-points) to 27 s (bands at 456 k-points) on 16 vCPUs (AMD EPYC), summing to 75 s.", "r²SCAN+rVV10 single point with density of states (12 atoms, 81 k-points, 648-point k-mesh for the density of states): 25 s on 16 vCPUs (AMD EPYC).", "r²SCAN+rVV10+SOC single point with density of states (12 atoms, 81 k-points, 648-point k-mesh for the density of states): 4.5 min on 16 vCPUs (AMD EPYC).", "r²SCAN+rVV10+SOC single point with band energies (12 atoms, 81 k-points, bands at 12 k-points): 19 s on 16 vCPUs (AMD EPYC).", "Together these used 2.1 vCPU-hours."]}}